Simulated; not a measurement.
{"formula": "MgZnTi2O6", "space_group": "R3", "property": "electronic permittivity and Born charges", "method": {"name": "HSE06 perturbation theory, with the ions held, on the structure from r²SCAN", "program": "dft", "known_error": "In our tests of HSE06 on 19 crystals without moments, the electronic permittivity was typically 2% from the measured one, and at worst 35% too low."}, "notes": ["The indices and the reflectance, at normal incidence, hold well below the gap and above the vibrations, and the polarisability is by Clausius and Mossotti's relation. A single permittivity is a mean over directions, and the single index and the reflectance follow from the mean electronic permittivity. The principal indices are listed lowest first, and the birefringence is their spread.", "Tensors have x along a and y in the plane of a and b, and a Born tensor is that of the atom at its site's listed position, with a row for each direction of the field. An element's sites are numbered in the structure's order.", "The structure's stability wasn't tested in HSE06.", "The remaining notes are on the crystal's structure and ground state.", "In a wide-gap oxide of Ti, V, Nb, Ta, Mo or W, the gap in r²SCAN is typically 0 to 15% below the measured edge of absorption, by our tests."], "structure": {"cell": {"a": 5.06, "c": 13.89}, "sites": [["Mg", "3a", 0, 0, 0], ["Zn", "3a", 0, 0, 0.2847], ["Ti", "3a", 0, 0, 0.4995], ["Ti", "3a", 0, 0, 0.7895], ["O", "9b", 0.0167, 0.6482, 0.0669], ["O", "9b", 0.0399, 0.3506, 0.5592]], "relaxed_in": "r²SCAN", "starting_structure": "a calculated one from the Materials Project"}, "values": {"electronic_permittivity": 4.46, "refractive_index": 2.11, "principal_refractive_indices": [1.966, 2.183, 2.183], "birefringence": 0.217, "reflectance_below_the_gap": 0.128, "electronic_polarisability_Å3_per_formula_unit": 13.1, "electronic_permittivity_tensor": [[4.76, 0, 0], [0, 4.76, 0], [0, 0, 3.86]], "born_charges_e": [{"site": "Mg", "mean": 2.4, "tensor": [[2.29, -0.03, 0], [0.03, 2.29, 0], [0, 0, 2.63]]}, {"site": "Zn", "mean": 2.63, "tensor": [[2.5, -0.02, 0], [0.02, 2.5, 0], [0, 0, 2.88]]}, {"site": "Ti1", "mean": 4.88, "tensor": [[5.62, -0.31, 0], [0.31, 5.62, 0], [0, 0, 3.39]]}, {"site": "Ti2", "mean": 4.79, "tensor": [[5.6, 0.25, 0], [-0.25, 5.6, 0], [0, 0, 3.16]]}, {"site": "O1", "mean": -2.46, "tensor": [[-2.88, -0.97, 0.06], [-0.96, -2.45, 0.58], [0.01, 0.56, -2.04]]}, {"site": "O2", "mean": -2.44, "tensor": [[-1.97, 0.4, 0.64], [0.32, -3.38, -0.3], [0.61, -0.26, -1.98]]}]}, "ground_state": {"method": "r²SCAN", "program": "dft", "energy_above_hull_meV_per_atom": 4, "magnetic_order": "none"}, "run_times": {"this_property": ["HSE06 single point (10 atoms, 3×3×3 k-mesh): 9 s on 16 vCPUs (Intel Xeon).", "HSE06 DFPT permittivity and Born charges with their ground state (10 atoms, 3×3×3 k-mesh, further k-points of its own for the field's response): 50 s on 16 vCPUs (Intel Xeon).", "Together these used 16 vCPU-minutes."]}}